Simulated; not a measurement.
{"formula": "CrVO3", "space_group": "P1", "property": "refractive index and optical absorption", "method": {"name": "r²SCAN+U by independent particles, moved to HSE06's gap, without excitons, local fields, phonons or spin–orbit coupling", "program": "dft", "known_error": "We have no test on magnets, and in our tests on 54 other crystals with direct gaps over 1.2 eV, it missed the refractive index measured below the gap by 3% on average."}, "notes": ["The onsets share the error of HSE06's gap. In our tests on 44 magnetic insulators of 3d metals, HSE06 missed the measured gap, mostly an edge of absorption, by 0.7 eV on average, and was usually too wide.", "The remaining notes are on the crystal's structure and ground state.", "In our tests on oxides, the gap in r²SCAN with a U missed measured ones by 0.5 eV on average, and was about as often too wide as too narrow.", "r²SCAN+U can choose the wrong magnetic order, or give one to a crystal that really has none."], "caution": "Some of these results are doubtful; see the notes after them.", "values": {"refractive_index_at_long_wavelengths": 2.32, "electronic_permittivity": 5.39, "refractive_index_at_589_nm": 2.44, "refractive_index_at_589_nm_by_polarisation": {"at 9° from a": 2.4, "nearly perpendicular to the ac plane": 2.44, "at 4° from c": 2.49}, "birefringence_at_long_wavelengths": 0.06, "birefringence_at_589_nm": 0.085, "abbe_number": null, "onset_of_direct_absorption_at_1_per_μm_eV": 2.77, "onset_above_band_gap_eV": 0.15, "onset_of_direct_absorption_at_10_per_μm_eV": 3.09, "direct_absorption_at_589_nm_per_μm": 0, "efficiency_of_an_ideal_solar_cell_0.5_μm_thick_by_direct_absorption_percent": 8.1}, "structure": {"cell": {"a": 5.01, "b": 5.405, "c": 8.647, "alpha": 105.05, "beta": 90.01, "gamma": 117.45}, "sites": [["Cr", "1a", 0, 0, 0], ["Cr", "1a", 0.0378, 0.0836, 0.348], ["Cr", "1a", 0.2909, 0.5869, 0.0986], ["Cr", "1a", 0.7918, 0.5848, 0.6015], ["V", "1a", 0.249, 0.491, 0.7481], ["V", "1a", 0.4911, 0.9882, 0.4987], ["V", "1a", 0.549, 0.0911, 0.8494], ["V", "1a", 0.7419, 0.4897, 0.2487], ["O", "1a", 0.1984, 0.7935, 0.297], ["O", "1a", 0.238, 0.7917, 0.6483], ["O", "1a", 0.2433, 0.7926, 0.9511], ["O", "1a", 0.2926, 0.2913, 0.2028], ["O", "1a", 0.295, 0.2969, 0.8993], ["O", "1a", 0.3358, 0.2959, 0.5481], ["O", "1a", 0.7103, 0.7925, 0.8001], ["O", "1a", 0.7406, 0.7941, 0.1471], ["O", "1a", 0.7437, 0.7927, 0.4539], ["O", "1a", 0.7985, 0.2932, 0.3985], ["O", "1a", 0.7907, 0.2887, 0.7013], ["O", "1a", 0.8404, 0.2917, 0.0485]], "relaxed_in": "r²SCAN+U (U = 1 eV on Cr and 1 eV on V)", "starting_structure": "a calculated one from the Materials Project"}, "ground_state": {"method": "r²SCAN+U", "program": "dft", "energy_above_hull_meV_per_atom": 9, "magnetic_order": "antiferromagnetic"}, "notes_on_the_results": {"notes": ["Every transition is moved up by 1.47 eV, which makes the least direct gap 2.64 eV, as in HSE06. That is also its band gap, to within 0.02 eV.", "The transition across r²SCAN+U's least direct gap is weak: its Kane energy 2|p|²/m is 0.02 eV, as a mean over polarisations. No transition at that point up to 3.0 eV higher has a mean Kane energy of 1 eV.", "Some polarisation reaches 1 per μm at 2.64 eV, and at 2.81 eV all of them do, a spread of 0.17 eV. The first polarisation lies at 28° from a and the last at 26° from b, 57° apart. In between, the strongest absorption falls back to 1.4 per μm, at 2.74 eV.", "Up to 10 eV, the mean ε₂, smoothed by 0.1 eV, has peaks of 1.7 at 3.2 eV, 5.0 at 4.2 eV and 6.8 at 7.6 eV.", "The mean index rises by 0.1347 from 656 to 486 nm, for an Abbe number of 10.7, which doesn't count, since the crystal absorbs at or near those wavelengths.", "Sunlight (AM1.5G) offers 4.8 mA/cm² above the band gap of 2.62 eV, of which a film 500 nm thick on a mirror, with no reflection at its front, absorbs 3.8. With only the radiative loss of a perfect absorber with that gap, a film's efficiency would be 8.1%. That is as uncertain as the absorption near the edge.", "The shift exceeds the gap that it corrects, so the strength of the absorption near the edge is uncertain. Where that absorption is strong, the index is uncertain too, even at long wavelengths. In a magnet one shift for all transitions is crude, and those within an ion's own shell, which colour many such crystals, are missing."]}, "run_times": {"this_property": ["HSE06 single point with band energies (40 atoms, 24 k-points, bands at 5 k-points, spin-polarised): 5.3 min on 32 vCPUs (Intel Xeon).", "r²SCAN+U single point with independent-particle optics (40 atoms, 128 k-points, 357 bands, k·p interpolation between the k-points, spin-polarised): 10 min on 16 vCPUs (Intel Xeon).", "r²SCAN+U single point with independent-particle optics (40 atoms, 128 k-points, 1 k-point for the optics, 128 empty bands, spin-polarised): 17 min on 16 vCPUs (Intel Xeon).", "Together these used 10 vCPU-hours."]}}